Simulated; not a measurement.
{"material": "WSe₂ on PtSeS", "family": "stacked monolayers of transition-metal dichalcogenides", "design": {"first": "PtSeS", "second": "WSe2"}, "what": "The band offsets of one monolayer on another. The barrier for an electron is the second sheet's conduction edge less the first's, and for a hole the first's valence edge less the second's. Where a sheet's two faces are of different elements, the one named last faces the other sheet. A polar sheet's free structure may be given either way up. No sheet's stability was tested. Structures are Cartesian, in Å.", "method": "Each free sheet is relaxed in r²SCAN+rVV10 within its structure type, after a rough relaxation in PBEsol. Its band edges against the vacuum are HSE06's, with r²SCAN's shift by spin–orbit coupling. A slightly strained common cell, relaxed in r²SCAN+rVV10, adds the dipole that joining makes. It stands for a twisted or incommensurate stack, on which the spacing and binding depend. The sheets' mixing of states and screening of each other are left out, as are excitons, and an alloy is one ordered cell. All is in VASP, without spin polarisation.", "check_against_measurements": {"summary": "Five measured barriers for electrons, all between dichalcogenides of Mo, W or Pt, were missed by 0.07 eV on average, and the difference between two that share a sheet by 0.13 eV, against 0.29 for predicting no change. Three are differences of excitons' energies that neglect their binding, so are probably too small (Baranowski 2017, Catanzaro 2023, Zhao 2024), one is converted from a valence offset (Li 2021, with Goryca 2019's gaps), and the only one from tunnelling spectra was missed by 0.26 eV (Zhang 2025). No polar sheet, no sheet of Zr, Hf or Pd, and no gap or binding energy was checked.", "properties": {"barrier for electrons": {"bar": "missed, with only five measured junctions and four independent changes, where it asks for six of each (their error in a change was 0.13 eV, against 0.29 for predicting none)", "least_change_taken_as_resolved": "0.3 eV"}}, "failed": {"barrier for holes": "an error in a change of 1.12 eV, against a bar of 0.35 and 1.07 for predicting no change, mostly through three doubtful measurements among nine"}}, "first": {"name": "PtSeS", "formula": "PtSeS", "structure_type": "octahedra, like CdI₂", "edges_against_the_facing_vacuum_eV": {"r2SCAN": {"valence": -6.623, "conduction": -4.838}, "HSE06": {"valence": -6.923, "conduction": -4.655}, "HSE06_with_spin_orbit_shift": {"valence": -6.786, "conduction": -4.675}}, "edges_in_this_cell's_zone": ["Γ", "0.45 Å⁻¹ from Γ"], "gap_eV": 2.111, "least_direct_gap_eV": 2.29, "vacuum_rise_from_far_to_facing_side_eV": 0.744, "before_relaxing": {"symbols": ["S", "Pt", "Se"], "cell": [[3.4463, 0.0, 0.0], [-1.72315, 2.984583, 0.0], [0.0, 0.0, 16.970596]], "positions": [[-0.0, 1.989722, 7.0], [0.0, 0.0, 8.359818], [1.72315, 0.994861, 9.970596]]}, "relaxed": {"symbols": ["S", "Pt", "Se"], "cell": [[3.606292, 0.0, 0.0], [-1.803146, 3.12314, 0.0], [0.0, 0.0, 16.576884]], "positions": [[-0.0, 2.082093, 7.0], [-0.0, 0.0, 8.224162], [1.803146, 1.041047, 9.576884]]}}, "second": {"name": "WSe2", "formula": "WSe2", "structure_type": "trigonal prisms, like MoS₂", "edges_against_the_facing_vacuum_eV": {"r2SCAN": {"valence": -5.308, "conduction": -3.622}, "HSE06": {"valence": -5.493, "conduction": -3.472}, "HSE06_with_spin_orbit_shift": {"valence": -5.248, "conduction": -3.527}}, "edges_in_this_cell's_zone": ["K", "K"], "gap_eV": 1.72, "least_direct_gap_eV": 1.72, "vacuum_rise_from_far_to_facing_side_eV": -0.0, "before_relaxing": {"symbols": ["Se", "W", "Se"], "cell": [[3.3667, 0.0, 0.0], [-1.68335, 2.915648, 0.0], [0.0, 0.0, 17.362545]], "positions": [[-0.0, 1.943765, 7.0], [0.0, 0.0, 8.681272], [-0.0, 1.943765, 10.362545]]}, "relaxed": {"symbols": ["Se", "W", "Se"], "cell": [[3.304491, 0.0, 0.0], [-1.652245, 2.861773, 0.0], [0.0, 0.0, 17.333978]], "positions": [[-0.0, 1.907849, 7.0], [-0.0, 0.0, 8.666989], [-0.0, 1.907849, 10.333978]]}}, "alignment": "type II, with electrons in PtSeS and holes in WSe₂, 0.75 eV apart", "barriers_from_first_into_second_eV": {"electron": 0.972, "hole": -1.363}, "stack": {"principal_strains": [[0.0197, 0.0197], [-0.0186, -0.0186]], "spacing_A": 3.418, "rigid_binding_meV_per_A2": 16.43, "rise_of_second_sheet_by_the_dipole_eV": -0.176, "before_relaxing": {"symbols": ["S", "Pt", "Se", "S", "Pt", "Se", "S", "Pt", "Se", "S", "Pt", "Se", "S", "Pt", "Se", "S", "Pt", "Se", "S", "Pt", "Se", "Se", "W", "Se", "Se", "W", "Se", "Se", "W", "Se", "Se", "W", "Se", "Se", "W", "Se", "Se", "W", "Se", "Se", "W", "Se", "Se", "W", "Se", "Se", "W", "Se"], "cell": [[9.72919, 0.0, 0.0], [-4.864596, 8.425727, 0.0], [0.0, 0.0, 23.249862]], "positions": [[4.169653, 0.80245, 9.576884], [6.254479, 1.203675, 8.352722], [4.864595, 2.808576, 7.0], [3.474711, 4.413476, 9.576884], [5.559537, 4.814701, 8.352722], [4.169652, 6.419602, 7.0], [0.694942, 2.006126, 9.576884], [2.779769, 2.407351, 8.352722], [1.389884, 4.012251, 7.0], [2.779769, 8.024502, 9.576884], [0.0, 0.0, 8.352722], [8.339306, 1.6049, 7.0], [0.0, 5.617152, 9.576884], [2.084826, 6.018377, 8.352722], [0.694941, 7.623277, 7.0], [6.949422, 3.209801, 9.576884], [-0.694942, 3.611026, 8.352722], [-2.084827, 5.215926, 7.0], [-3.474711, 6.820827, 9.576884], [-1.389885, 7.222052, 8.352722], [2.084826, 0.401225, 7.0], [-1.311532, 4.85096, 16.249862], [-2.933064, 5.787152, 14.582873], [-1.311532, 4.85096, 12.915884], [1.931532, 4.85096, 16.249862], [0.31, 5.787152, 14.582873], [1.931532, 4.85096, 12.915884], [5.174595, 4.85096, 16.249862], [3.553063, 5.787152, 14.582873], [5.174595, 4.85096, 12.915884], [0.31, 2.042384, 16.249862], [-1.311532, 2.978576, 14.582873], [0.31, 2.042384, 12.915884], [3.553064, 2.042384, 16.249862], [1.931532, 2.978576, 14.582873], [3.553064, 2.042384, 12.915884], [6.796127, 2.042384, 16.249862], [5.174595, 2.978576, 14.582873], [6.796127, 2.042384, 12.915884], [-2.933063, 7.659536, 16.249862], [0.31, 0.17, 14.582873], [-2.933063, 7.659536, 12.915884], [0.31, 7.659536, 16.249862], [3.553063, 0.17, 14.582873], [0.31, 7.659536, 12.915884], [3.553064, 7.659536, 16.249862], [6.796127, 0.17, 14.582873], [3.553064, 7.659536, 12.915884]]}, "relaxed": {"symbols": ["S", "Pt", "Se", "S", "Pt", "Se", "S", "Pt", "Se", "S", "Pt", "Se", "S", "Pt", "Se", "S", "Pt", "Se", "S", "Pt", "Se", "Se", "W", "Se", "Se", "W", "Se", "Se", "W", "Se", "Se", "W", "Se", "Se", "W", "Se", "Se", "W", "Se", "Se", "W", "Se", "Se", "W", "Se", "Se", "W", "Se"], "cell": [[9.72919, 0.0, 0.0], [-4.864596, 8.425727, 0.0], [0.0, 0.0, 23.307295]], "positions": [[4.169935, 0.800128, 9.506927], [6.253044, 1.204157, 8.315495], [4.864747, 2.808479, 7.0], [3.476931, 4.412689, 9.507672], [5.55937, 4.814039, 8.313099], [4.169307, 6.419579, 7.002858], [0.700581, 2.008382, 9.496376], [2.781471, 2.407536, 8.314462], [1.389594, 4.011829, 7.002707], [2.771351, 8.027051, 9.502085], [-0.000444, -0.000584, 8.318705], [8.339083, 1.605101, 7.004326], [0.003414, 5.618847, 9.509818], [2.083854, 6.017454, 8.316672], [0.695334, 7.623, 7.003461], [6.948563, 3.215076, 9.504901], [-0.695201, 3.612804, 8.316536], [-2.084721, 5.216885, 7.002277], [-3.476343, 6.812748, 9.503618], [-1.388613, 7.221369, 8.317526], [2.084793, 0.400816, 7.004308], [-1.31181, 4.851727, 16.304982], [-2.932898, 5.787504, 14.613252], [-1.314255, 4.849275, 12.919542], [1.930912, 4.851755, 16.304262], [0.308708, 5.787149, 14.612458], [1.928407, 4.85213, 12.91907], [5.174544, 4.850853, 16.304101], [3.55333, 5.785414, 14.613145], [5.176683, 4.851619, 12.917712], [0.309805, 2.043408, 16.307295], [-1.314777, 2.978507, 14.616811], [0.305508, 2.04195, 12.934183], [3.552995, 2.042984, 16.304906], [1.930954, 2.980788, 14.615433], [3.550809, 2.045452, 12.921055], [6.794503, 2.041623, 16.305191], [5.174121, 2.979055, 14.61217], [6.795721, 2.036521, 12.923045], [-2.930908, 7.659106, 16.305983], [0.312397, 0.169407, 14.620275], [-2.930019, 7.665459, 12.925926], [0.310107, 7.658972, 16.304213], [3.555708, 0.171456, 14.614171], [0.311799, 7.658682, 12.91689], [3.552942, 7.658308, 16.306224], [6.796587, 0.167661, 14.614215], [3.559382, 7.657587, 12.927571]]}}, "run_times": ["r²SCAN+rVV10 relaxation of a free sheet in VASP, on 9×9 k-points (3 atoms): 334 s on 16 vCPUs (Intel Xeon).", "r²SCAN and HSE06 bands of a free sheet in VASP, on 18×18 k-points, 2 runs (3 atoms): 209 to 274 s each on 16 vCPUs (AMD EPYC, Intel Xeon).", "r²SCAN bands of a free sheet with spin–orbit coupling in VASP, on 36×36 k-points, 2 runs (3 atoms): 374 to 575 s each on 16 vCPUs (AMD EPYC, Intel Xeon).", "r²SCAN+rVV10 relaxation of a free sheet in VASP, on 10×10 k-points (3 atoms): 314 s on 16 vCPUs (Intel Xeon).", "r²SCAN+rVV10 search for the stack's spacing in VASP, on 3×3 k-points (48 atoms): 2,170 s on 16 vCPUs (AMD EPYC).", "r²SCAN+rVV10 relaxation of the stack in VASP, on 3×3 k-points (48 atoms): 1,813 s on 16 vCPUs (AMD EPYC).", "r²SCAN+rVV10 energy and dipole of the stack in VASP, on 3×3 k-points (48 atoms): 908 s on 16 vCPUs (AMD EPYC).", "r²SCAN+rVV10 energy and dipole of the stack's lower sheet in VASP, on 3×3 k-points (21 atoms): 277 s on 16 vCPUs (AMD EPYC).", "r²SCAN+rVV10 energy and dipole of the stack's upper sheet in VASP, on 3×3 k-points (27 atoms): 786 s on 16 vCPUs (Intel Xeon)."]}